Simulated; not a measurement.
{"formula": "La3Ni2Ru", "space_group": "P4/mmm", "property": "orbital make-up of the electronic states", "method": {"name": "r²SCAN, with Löwdin's projections of the states", "program": "our DFT code", "known_error": "In our tests on 61 crystals, our DFT code and VASP agreed within 0.05 eV on a centre and 1 point on a share nine times in ten, but another choice of orbitals often changes a share by 10 to 60% of itself, and typically moves a centre by 0.1 eV, or by 0.3 for an early metal's d and 0.7 for a metal's p."}, "notes": ["Our DFT code projects the states on free atoms' orbitals, made orthogonal by Löwdin's method, and our own script averages over energy, so counts and shares are approximate.", "A shell's centre is the mean energy of the middle 80% of its filled states, over all its element's atoms, and its marks are the means around their 10% and 90% points. Its count includes its share of the bonds, so a formally empty shell has one too.", "Energies are from the Fermi level, and states are counted down to −12 eV, or −17 for La 5d. A shell may have gaps between its marks, so its centre is a mean and needn't be a level. Weight in a distant band can pull a mark far out, and the centre too.", "Densities of states are of both spins, and are converged to about 5%, except beside narrow peaks and in dips. Those at the Fermi level are averaged over about 0.1 eV, so beside a steep edge they take in its tail.", "The rest of the states lies in shells that aren't named, such as most elements' outer s, or in no orbital, as between the atoms. Most metals' empty p shells aren't projected on, so their neighbours' counts and shares take in part of that weight.", "The d shell of La is wide enough to take in part of the neighbours' states, so its weight in the filled states and at the Fermi level can be too high.", "The f shell of La is empty in the free atom, so its count is mixed in from other states, and its weight in the filled states and at the Fermi level depends much on the projection."], "structure": {"cell": {"a": 3.514, "c": 10.755}, "sites": [["La", "1a", 0, 0, 0], ["La", "2g", 0, 0, 0.3338], ["Ni", "2h", 0.5, 0.5, 0.1593], ["Ru", "1d", 0.5, 0.5, 0.5]], "relaxed_in": "r²SCAN", "starting_structure": "a calculated one from the Alexandria database"}, "values": {"filled_shells": {"La 5d": {"electrons_per_atom": 2.3, "centre_eV": -2.26, "lower_mark_eV": -3.6, "upper_mark_eV": -0.7}, "La 4f": {"electrons_per_atom": 0.2, "centre_eV": -1.6, "lower_mark_eV": -2.6, "upper_mark_eV": -0.6}, "Ni 3d": {"electrons_per_atom": 8.9, "centre_eV": -1.68, "lower_mark_eV": -2.3, "upper_mark_eV": -1.0}, "Ru 4d": {"electrons_per_atom": 7.4, "centre_eV": -1.74, "lower_mark_eV": -2.8, "upper_mark_eV": -1.0}}, "states_at_the_fermi_level_per_eV_per_atom": 0.5, "mean_states_per_eV_per_atom_in_ranges_from_the_fermi_level": {"−1.5 to 0 eV": 1.39, "−0.3 to 0 eV": 0.44, "0 to 0.3 eV": 0.58, "0 to 1.5 eV": 0.94}, "shares_at_the_fermi_level_percent": {"La 5d": 43, "Ni 3d": 19, "Ru 4d": 13, "La 4f": 5, "the rest": 19}, "states_at_the_fermi_level_per_eV_per_atom_of_its_element": {"La 5d": 0.43, "La 4f": 0.053, "Ni 3d": 0.29, "Ru 4d": 0.39}}, "ground_state": {"method": "r²SCAN", "program": "our DFT code", "energy_above_hull_meV_per_atom": 123, "magnetic_order": "none"}, "repeats": [{"of": "the analysis of the shells", "report": ["Our own script projected VASP's r²SCAN states of our DFT code's structure on free atoms' orbitals, made orthogonal by Löwdin's method, so counts and shares are approximate.", "Filled states per atom, of the shells that this analysis covers, with their centre, and in brackets their mean energies around the 10% and the 90% mark: La 5d, 2.3 electrons at −2.25 eV (−3.58 to −0.74); La 4f, 0.2 electrons at −1.60 eV (−2.66 to −0.59); Ni 3d, 8.9 electrons at −1.67 eV (−2.31 to −1.00); Ru 4d, 7.3 electrons at −1.74 eV (−2.80 to −0.96).", "Energies are from the Fermi level, and states are counted down to −12 eV, or −17 for La 5d. A shell may have gaps between its marks, and a little weight in a distant band can pull either one far out. The d shell of La is wide enough to take in part of its neighbours' states, so its count can be too high. The f shell of La is empty in the free atom, so what is counted in it is mixed in from other states, and depends much on the projection."]}, {"of": "the analysis of the Fermi level", "report": ["Our own script projected VASP's r²SCAN states of our DFT code's structure on free atoms' orbitals, made orthogonal by Löwdin's method, so counts and shares are approximate.", "States at the Fermi level, per eV and per atom of each element: La 5d 0.434, La 4f 0.054, Ni 3d 0.288 and Ru 4d 0.391. So the states there are 43% La 5d, 5% La 4f, 19% Ni 3d, 13% Ru 4d and 19% in other orbitals. The d shell of La is wide enough to take in part of its neighbours' states, so its share can be too high. The f shell of La is empty in the free atom, so its share depends much on the projection.", "All the states, of both spins, per eV and atom: 0.503 at the Fermi level. Below it they average 0.441 over 0.3 eV and 1.402 over 1.5 eV, and above it 0.571 and 0.935.", "Within 1.5 eV of the Fermi level, and averaged over about 0.1 eV, that density is highest (4.60) at the lower end of that range. It is lowest (0.34) at −0.45 eV."]}], "notes_on_the_results": {"notes": ["Within 1.5 eV of the Fermi level the density of states, per eV and atom and averaged over about 0.1 eV, is highest (4.58) at the lower end of that range. Within 1.5 eV of the Fermi level it is lowest (0.34) at −0.45 eV."]}, "run_times": {"this_property": ["Our DFT code, r²SCAN single point with density of states (6 atoms, 400 k-points, 2,166-point k-mesh for the density of states): 74 s on 4 vCPUs (Intel Xeon)."]}}